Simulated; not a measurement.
{"formula": "Co2P3O10", "space_group": "P-1", "property": "Bader charges", "method": {"name": "r²SCAN+U (U = 2.3 eV on Co), with Bader's analysis of the density", "program": "our DFT code", "known_error": "In our tests on over 100 crystals, our DFT code's and VASP's mean charges of an element differed by 0.01 e in the median, and by about 0.3 e at most, in perchlorates, where our DFT code's match a calculation with all the electrons."}, "notes": ["Sites are numbered by element in the order of the structure's list, and are given only where an element's atoms differ by 0.05 e or more.", "A Bader charge is not an oxidation state: in a salt it's usually smaller, and in an alloy it also counts how the atoms share the space.", "Our own script averages the atoms' charges, and gives any maximum of the density on a bond between two like atoms of a non-metal or metalloid to those atoms.", "The remaining notes are on the crystal's structure and ground state.", "In our tests on oxides, the gap in r²SCAN with a U missed measured ones by 0.5 eV on average, and was about as often too wide as too narrow.", "r²SCAN+U can choose the wrong magnetic order, or give one to a crystal that really has none."], "caution": "The crystal's structure or ground state is in some doubt; see the notes after the results.", "structure": {"cell": {"a": 7.734, "b": 7.763, "c": 9.861, "alpha": 88.29, "beta": 116.52, "gamma": 118.84}, "sites": [["Co", "2i", 0.2905, 0.284, 0.494], ["Co", "2i", 0.2945, 0.8152, 0.012], ["P", "2i", 0.1693, 0.5459, 0.2444], ["P", "2i", 0.1846, 0.9308, 0.2569], ["P", "2i", 0.2029, 0.0832, 0.7508], ["O", "2i", 0.0664, 0.1141, 0.8246], ["O", "2i", 0.0734, 0.6386, 0.8225], ["O", "2i", 0.0451, 0.8905, 0.627], ["O", "2i", 0.1621, 0.7286, 0.3086], ["O", "2i", 0.333, 0.5145, 0.3848], ["O", "2i", 0.2377, 0.5996, 0.1214], ["O", "2i", 0.2474, 0.9583, 0.1295], ["O", "2i", 0.3137, 0.2719, 0.7015], ["O", "2i", 0.3401, 0.1004, 0.3977], ["O", "2i", 0.3813, 0.0604, 0.898]], "relaxed_in": "r²SCAN+U (U = 2.3 eV on Co)", "starting_structure": "a calculated one from the Materials Project"}, "values": {"mean_charges_e": {"Co": 1.66, "P": 3.88, "O": -1.5}, "charges_of_unlike_sites_e": {"Co1": 1.51, "Co2": 1.81, "O1": -1.6, "O2": -1.39, "O3": -1.51, "O4": -1.6, "O5": -1.5, "O6": -1.47, "O7": -1.45, "O8": -1.51, "O9": -1.51, "O10": -1.44}, "mean_basin_volumes_Å3": {"Co": 9.9, "P": 2.9, "O": 16.2}}, "ground_state": {"method": "r²SCAN+U", "program": "our DFT code", "energy_above_hull_meV_per_atom": 52, "magnetic_order": "antiferromagnetic", "kind_of_order_is_decided_in_this_method": false}, "notes_on_the_results": {"notes": ["The basins leave out 16% of the cell, where the density is under 0.001 electrons per bohr³.", "The remaining notes are on the crystal's structure and ground state.", "The crystal's relaxation moved far from the starting structure.", "Another structure of this formula, one from the Materials Project in space group P2_1/m, lies 26 meV per atom below the crystal."]}, "run_times": {"this_property": ["Our DFT code, r²SCAN+U single point with Bader charges (30 atoms, 100 k-points, spin-polarised): 3.5 min on 16 vCPUs (AMD EPYC)."]}}